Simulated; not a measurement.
{"material": "amorphous Ta₀.₉Sc₀.₁O₂.₀₆N₀.₂₃ on GaN", "family": "amorphous insulators on GaN and silicon carbide", "design": {"channel": "GaN", "host": "Ta", "guest": "Sc", "share": 0.1, "nitrogen": 0.1}, "what": "one cell of amorphous Ta₀.₉Sc₀.₁O₂.₀₆N₀.₂₃", "formula": "Sc3Ta27N6O63", "method": "Quenched from the melt with the learned potential PET-MAD, which also gave the vibrations, and relaxed with its cell in r²SCAN (our DFT code). The gap with vibrations is from one snapshot, so its difference from the gap at rest is noisy. A gap is at Γ. It passes over one filled level for every 20 anions, and up to as many empty ones that are spread over fewer than ten atoms. The optical permittivity is from r²SCAN in VASP.", "check_against_measurements": {"summary": "Barriers for holes were compared with 18 photoemission values from three groups, mostly of simple oxides on GaN. A change of insulator within one group's values was 0.63 eV off, against 1.03 eV for predicting no change, but among the metal oxides alone it was hardly better than predicting no change. Barriers for electrons failed the same check (1.6 eV off, no better than no change), and oxynitrides, the interface's own dipole and the other properties are unchecked.", "properties": {"barrier for holes": {"bar": "missed, with an error in a change of 0.63 eV, where 0.5 was allowed and predicting no change gives 1.03", "least_change_taken_as_resolved": "0.65 eV"}}, "failed": {"barrier for electrons": "an error in a change of 1.63 eV, against a bar of 0.50 and 1.60 for predicting no change"}}, "known_limit": "Against 12 measured cases on GaN and SiC, ten of this method's conduction edges were within about 0.8 eV, as often high as low. MgO's was about 3 eV too low, and that of an oxide of Al and Ti 1.5 eV too high. So a change in the barrier for electrons between insulators was no better than predicting none.", "caveats": ["By our own rule, a cell is partly crystallised if its cations' strongest Bragg peak is over half a perfect crystal's. Glassy ones have 0.15 to 0.4 of it, and some lie between.", "The hybrid's gaps of these glasses can miss those of real films by about 2 eV either way. Silica's is 9.9 eV against a measured 8.9 (Afanas'ev and Stesmans, 2000), and MgO's barriers on GaN are 2.3 eV for holes and 0.1 for electrons, against a measured 1.2 and 2.8 (Supardan and colleagues, 2019)."], "quench_ps": 14.1, "partly_crystallised": false, "density_g_cm3": 6.908, "optical_permittivity_zz": 4.329, "gap_ev": {"r2scan": 3.555, "hse06": 4.449, "dielectric_dependent_pbe0": 5.05, "dielectric_dependent_pbe0_with_vibrations": 5.144}, "cations": {"Sc": {"anions_around": 6.333, "median_bond_angstrom": 2.117}, "Ta": {"anions_around": 5.63, "median_bond_angstrom": 1.963}}, "largest_force_left_ev_angstrom": 0.073, "structure_from_learned_potential": {"lattice_angstrom": [[11.438, 0.0, 0.0], [0.0, 11.438, 0.0], [0.0, 0.0, 11.438]], "sites_fractional": [["O", 0.4935, 0.2588, 0.4059], ["Ta", 0.4145, 0.413, 0.9689], ["Ta", 0.0057, 0.6567, 0.8415], ["O", 0.2676, 0.5215, 0.3338], ["O", 0.9615, 0.7216, 0.6699], ["O", 0.4764, 0.5255, 0.6333], ["O", 0.2294, 0.4489, 0.613], ["Ta", 0.789, 0.2098, 0.9362], ["O", 0.42, 0.8684, 0.6783], ["O", 0.7256, 0.2459, 0.3926], ["Ta", 0.3425, 0.1795, 0.4409], ["O", 0.0902, 0.2448, 0.7106], ["O", 0.6394, 0.338, 0.635], ["O", 0.3206, 0.4739, 0.099], ["N", 0.9551, 0.2547, 0.9649], ["Ta", 0.9596, 0.6363, 0.1467], ["O", 0.8569, 0.3258, 0.7779], ["O", 0.4655, 0.0876, 0.7744], ["Ta", 0.8039, 0.0324, 0.6654], ["O", 0.361, 0.8314, 0.92], ["O", 0.546, 0.4363, 0.1844], ["Ta", 0.7401, 0.7926, 0.185], ["O", 0.4207, 0.199, 0.598], ["O", 0.6153, 0.7092, 0.743], ["Ta", 0.7299, 0.5943, 0.3941], ["O", 0.2237, 0.2883, 0.4447], ["O", 0.7601, 0.0028, 0.4829], ["N", 0.7557, 0.4343, 0.2714], ["Ta", 0.275, 0.8212, 0.7758], ["O", 0.7911, 0.5362, 0.6988], ["Ta", 0.6937, 0.4813, 0.0986], ["O", 0.0864, 0.4785, 0.1508], ["O", 0.3378, 0.1301, 0.2792], ["O", 0.6601, 0.1154, 0.6389], ["O", 0.327, 0.6676, 0.7162], ["O", 0.9547, 0.0439, 0.5915], ["O", 0.5928, 0.217, 0.1994], ["Ta", 0.7675, 0.7043, 0.7042], ["O", 0.4665, 0.7525, 0.4684], ["O", 0.4155, 0.8695, 0.2459], ["O", 0.7796, 0.8766, 0.6913], ["Ta", 0.3739, 0.0275, 0.6493], ["Ta", 0.0296, 0.336, 0.8284], ["O", 0.0001, 0.8693, 0.4315], ["O", 0.8486, 0.6978, 0.857], ["Ta", 0.165, 0.4717, 0.4574], ["Ta", 0.2277, 0.5782, 0.1839], ["O", 0.3794, 0.2528, 0.0277], ["Ta", 0.3497, 0.4892, 0.7208], ["O", 0.2955, 0.7181, 0.125], ["O", 0.0271, 0.5021, 0.7868], ["Ta", 0.061, 0.7615, 0.5446], ["O", 0.7405, 0.1, 0.0483], ["O", 0.238, 0.0835, 0.5396], ["Ta", 0.6007, 0.3594, 0.3151], ["O", 0.0296, 0.3965, 0.4004], ["O", 0.9342, 0.2965, 0.2108], ["N", 0.0965, 0.6159, 0.4833], ["O", 0.5882, 0.5083, 0.4064], ["O", 0.6745, 0.649, 0.1253], ["Ta", 0.8754, 0.328, 0.3654], ["Ta", 0.508, 0.8763, 0.3764], ["O", 0.7384, 0.3383, 0.0266], ["Ta", 0.3069, 0.1333, 0.1191], ["N", 0.4214, 0.3488, 0.7995], ["Sc", 0.0637, 0.1778, 0.5507], ["O", 0.8347, 0.9328, 0.2614], ["Ta", 0.5317, 0.2381, 0.7351], ["Ta", 0.0488, 0.322, 0.0924], ["O", 0.1417, 0.3666, 0.9454], ["Sc", 0.4816, 0.7024, 0.6311], ["Ta", 0.3524, 0.8723, 0.082], ["Ta", 0.7928, 0.3865, 0.6348], ["N", 0.2377, 0.9838, 0.0816], ["O", 0.4593, 0.0316, 0.0832], ["O", 0.8613, 0.517, 0.0816], ["O", 0.5632, 0.477, 0.9749], ["Ta", 0.61, 0.0655, 0.1487], ["O", 0.9619, 0.1454, 0.3806], ["O", 0.8999, 0.2827, 0.5487], ["Ta", 0.8978, 0.9941, 0.3956], ["O", 0.1265, 0.7695, 0.8282], ["N", 0.4576, 0.007, 0.4806], ["O", 0.1623, 0.2172, 0.1401], ["O", 0.3298, 0.5298, 0.8849], ["Sc", 0.6126, 0.117, 0.4653], ["O", 0.8312, 0.0901, 0.8141], ["O", 0.2501, 0.9854, 0.7546], ["O", 0.0947, 0.6777, 0.2324], ["O", 0.8184, 0.4692, 0.4774], ["O", 0.6447, 0.894, 0.107], ["O", 0.0455, 0.6406, 0.9972], ["O", 0.1925, 0.8214, 0.6078], ["O", 0.884, 0.7734, 0.098], ["O", 0.6528, 0.7676, 0.3327], ["O", 0.7449, 0.6831, 0.532], ["O", 0.6115, 0.0124, 0.307], ["O", 0.641, 0.232, 0.8546], ["O", 0.8495, 0.6563, 0.2876]]}, "structure_after_r2scan": {"lattice_angstrom": [[10.908, 0.029, -0.562], [0.029, 11.142, -0.079], [-0.562, -0.079, 12.119]], "sites_fractional": [["O", 0.5044, 0.2389, 0.382], ["Ta", 0.3481, 0.412, 0.9755], ["Ta", 0.0113, 0.6663, 0.8391], ["O", 0.2671, 0.5468, 0.3288], ["O", 0.9811, 0.7142, 0.6773], ["O", 0.3508, 0.5208, 0.5575], ["O", 0.1718, 0.401, 0.6107], ["Ta", 0.7719, 0.1831, 0.9517], ["O", 0.4267, 0.8552, 0.6681], ["O", 0.7261, 0.2926, 0.4538], ["Ta", 0.3469, 0.1716, 0.4285], ["O", 0.1237, 0.2443, 0.7691], ["O", 0.6347, 0.374, 0.6362], ["O", 0.3031, 0.4798, 0.1061], ["N", 0.9308, 0.2655, 0.9711], ["Ta", 0.9342, 0.6361, 0.1249], ["O", 0.8756, 0.312, 0.7413], ["O", 0.5011, 0.0918, 0.7516], ["Ta", 0.8258, 0.0419, 0.6845], ["O", 0.3919, 0.8191, 0.9188], ["O", 0.5233, 0.3984, 0.2073], ["Ta", 0.6974, 0.7716, 0.1817], ["O", 0.459, 0.1978, 0.5759], ["O", 0.6175, 0.6789, 0.6512], ["Ta", 0.7606, 0.6042, 0.3924], ["O", 0.2695, 0.3161, 0.4203], ["O", 0.7881, 0.0203, 0.4906], ["N", 0.7469, 0.4282, 0.2818], ["Ta", 0.2955, 0.8212, 0.7763], ["O", 0.8175, 0.5339, 0.6637], ["Ta", 0.6579, 0.445, 0.1145], ["O", 0.0678, 0.4887, 0.1503], ["O", 0.3155, 0.1088, 0.2846], ["O", 0.6981, 0.1493, 0.6367], ["O", 0.3412, 0.6529, 0.7279], ["O", 0.9842, 0.0648, 0.6494], ["O", 0.7603, 0.1668, 0.284], ["Ta", 0.7822, 0.7049, 0.6709], ["O", 0.4295, 0.7446, 0.4467], ["O", 0.3936, 0.8668, 0.2455], ["O", 0.7815, 0.8815, 0.6726], ["Ta", 0.392, 0.0251, 0.6406], ["Ta", 0.023, 0.3359, 0.8465], ["O", 0.9945, 0.8861, 0.4319], ["O", 0.8419, 0.7069, 0.8275], ["Ta", 0.1894, 0.4802, 0.4588], ["Ta", 0.2129, 0.5959, 0.1885], ["O", 0.3493, 0.2469, 0.0051], ["Ta", 0.3027, 0.4753, 0.707], ["O", 0.293, 0.7151, 0.1065], ["O", 0.0232, 0.5031, 0.8065], ["Ta", 0.0458, 0.7629, 0.5431], ["O", 0.7363, 0.0629, 0.0519], ["O", 0.2462, 0.1093, 0.5484], ["Ta", 0.5975, 0.3842, 0.3511], ["O", 0.0447, 0.4018, 0.3867], ["O", 0.9409, 0.2945, 0.2164], ["N", 0.1031, 0.6249, 0.4807], ["O", 0.6005, 0.5374, 0.4203], ["O", 0.6219, 0.6296, 0.1376], ["Ta", 0.8931, 0.3165, 0.3688], ["Ta", 0.4941, 0.8688, 0.3734], ["O", 0.7036, 0.2965, 0.0624], ["Ta", 0.3277, 0.1368, 0.1259], ["N", 0.4183, 0.361, 0.7609], ["Sc", 0.092, 0.1994, 0.6073], ["O", 0.798, 0.9325, 0.2448], ["Ta", 0.5466, 0.2605, 0.7159], ["Ta", 0.0403, 0.319, 0.1027], ["O", 0.1367, 0.3703, 0.9745], ["Sc", 0.4428, 0.6829, 0.5951], ["Ta", 0.389, 0.8497, 0.0766], ["Ta", 0.8038, 0.3787, 0.6063], ["N", 0.2955, 0.9887, 0.0596], ["O", 0.5082, 0.1354, 0.1525], ["O", 0.8208, 0.5094, 0.084], ["O", 0.5152, 0.4552, 0.9973], ["Ta", 0.6621, 0.066, 0.1924], ["O", 0.9766, 0.146, 0.3844], ["O", 0.9403, 0.2877, 0.5395], ["Ta", 0.8862, 0.0049, 0.377], ["O", 0.1491, 0.7698, 0.8382], ["N", 0.4582, 0.9984, 0.4843], ["O", 0.1641, 0.2099, 0.1378], ["O", 0.2638, 0.5018, 0.8586], ["Sc", 0.6203, 0.1185, 0.4735], ["O", 0.8256, 0.0728, 0.8374], ["O", 0.2759, 0.9882, 0.7504], ["O", 0.0773, 0.6992, 0.2143], ["O", 0.8507, 0.4784, 0.4691], ["O", 0.5743, 0.883, 0.1175], ["O", 0.0169, 0.6558, 0.995], ["O", 0.1851, 0.8172, 0.6204], ["O", 0.8239, 0.7633, 0.0832], ["O", 0.6437, 0.7609, 0.3353], ["O", 0.8231, 0.7108, 0.5088], ["O", 0.6018, 0.0031, 0.328], ["O", 0.6564, 0.2548, 0.8495], ["O", 0.841, 0.6623, 0.2702]]}, "run_times": ["r²SCAN and HSE06 on the channel's crystal in our DFT code (4 atoms): 11 s on 16 vCPUs (Intel Xeon).", "melt, quench and vibrations of the glass with PET-MAD, 6 runs (99 atoms): 1,465 to 2,096 s each on 4 vCPUs (AMD EPYC, Intel Xeon).", "r²SCAN relaxation of the glass in our DFT code, 6 runs (99 atoms): 204 to 441 s each on 16 vCPUs (AMD EPYC, Intel Xeon).", "levels of the glass in our DFT code, once with HSE06 and twice with dielectric-dependent PBE0, 6 runs (99 atoms): 204 to 468 s each on 16 vCPUs (AMD EPYC, Intel Xeon).", "melt and quench of the insulator on the channel with PET-MAD, 10 runs (282 atoms): 781 to 1,865 s each on 16 vCPUs (AMD EPYC, Intel Xeon).", "r²SCAN relaxation of the stack in our DFT code, 10 runs (372 atoms): 482 to 1,042 s each on 16 vCPUs (AMD EPYC, Intel Xeon)."]}